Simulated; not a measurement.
{"formula": "Ba3Au3P2", "space_group": "Cmcm", "property": "band gap", "method": {"name": "HSE06, without phonons or spin–orbit coupling, but for the values that name the coupling", "program": "dft", "known_error": "In our tests HSE06 closed several narrow gaps, of up to 0.3 eV, and an optical one of 0.75 eV. A zero can also be false where the real crystal has a lower symmetry."}, "values": {"band_gap_eV": 0.0, "band_gap_with_spin_orbit_eV": 0.0}, "structure": {"cell": {"a": 4.368, "b": 12.009, "c": 17.313}, "sites": [["Ba", "4c", 0, 0.1099, 0.25], ["Ba", "8f", 0, 0.3646, 0.0891], ["Au", "4c", 0, 0.8329, 0.25], ["Au", "8f", 0, 0.0836, 0.0596], ["P", "8f", 0, 0.356, 0.6043]], "relaxed_in": "r²SCAN+rVV10", "starting_structure": "a calculated one from the Alexandria database"}, "ground_state": {"method": "r²SCAN+rVV10", "program": "dft", "energy_above_hull_meV_per_atom": 68, "band_gap_eV": 0.0, "band_gap_with_spin_orbit_eV": 0.0, "magnetic_order": "none"}, "notes_on_the_results": {"notes": ["When HSE06 is made self-consistent with spin–orbit coupling, there is still no gap."]}, "run_times": {"this_property": ["HSE06 single point with band energies (16 atoms, 54 k-points, bands at 10 k-points): 69 s on 32 vCPUs (Intel Xeon).", "r²SCAN+SOC single point with band energies (16 atoms, 80 k-points, with a search for the band edges over many further k-points): 88 s on 16 vCPUs (Intel Xeon).", "HSE06+SOC single point with band energies (16 atoms, 54 k-points, bands at 5 k-points): 8.8 min on 16 vCPUs (Intel Xeon).", "r²SCAN single point (16 atoms, 24 k-points): 27 s on 4 vCPUs (Intel Xeon).", "r²SCAN single point (16 atoms, 192 k-points): 13 s on 16 vCPUs (Intel Xeon).", "r²SCAN single point with band energies (16 atoms, 120 k-points, bands at 112 k-points): 39 s on 16 vCPUs (Intel Xeon).", "Together these used 3.6 vCPU-hours."]}}